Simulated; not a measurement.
{"formula": "Sr2YbSbBr3", "space_group": "P4/mmm", "property": "band gap", "method": {"name": "HSE06, without phonons or spin–orbit coupling, but for the values that name the coupling", "program": "dft", "known_error": "In our tests on two compounds of divalent ytterbium, HSE06's gap without spin–orbit coupling was 0.3 and 0.85 eV narrower than the measured one."}, "notes": ["The change that spin–orbit coupling makes to the gap is from HSE06 made self-consistent with it.", "HSE06 puts ytterbium's filled 4f levels too high, so a gap that starts from them is too narrow, and far too narrow with the coupling.", "The remaining notes are on the crystal's structure and ground state.", "r²SCAN binds trivalent Yb too weakly, by about 0.6 eV for each Yb atom beyond its usual error, and divalent YbCl₂ by 0.4, in our tests against measurement.", "r²SCAN puts ytterbium's filled 4f states too high, so the real gap may be much wider than r²SCAN's.", "The ground state's two gaps alone don't show whether spin–orbit coupling has inverted the bands."], "values": {"band_gap_eV": 2.0, "gap_type": "direct", "valence_top_at": "Γ", "conduction_bottom_at": "Γ", "least_direct_gap_eV": 2.0, "band_gap_with_spin_orbit_eV": 1.71, "least_direct_gap_with_spin_orbit_eV": 1.71}, "structure": {"cell": {"a": 6.323, "c": 6.17}, "sites": [["Sr", "2e", 0, 0.5, 0.5], ["Yb", "1a", 0, 0, 0], ["Sb", "1b", 0, 0, 0.5], ["Br", "1d", 0.5, 0.5, 0.5], ["Br", "2f", 0, 0.5, 0]], "relaxed_in": "r²SCAN+rVV10", "starting_structure": "a calculated one from the Open Quantum Materials Database"}, "ground_state": {"method": "r²SCAN+rVV10", "program": "dft", "energy_above_hull_meV_per_atom": 73, "band_gap_eV": 0.43, "band_gap_with_spin_orbit_eV": 0.06, "magnetic_order": "none"}, "run_times": {"this_property": ["HSE06 single point with band energies (7 atoms, 54 k-points, bands at 4 k-points): 72 s on 16 vCPUs (Intel Xeon).", "HSE06+SOC single point (7 atoms, 54 k-points): 3.3 min on 16 vCPUs (Intel Xeon).", "Together these used 73 vCPU-minutes."]}}